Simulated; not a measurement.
{"formula": "CsC4O3N2H4I", "space_group": "P-1", "property": "band gap under pressure", "method": {"name": "r²SCAN, from cells of slightly less and more volume with the shape and atoms relaxed, at 0 K", "program": "dft", "known_error": "In our tests of r²SCAN on nine mostly stiff crystals without moments, the gap's dE/d ln V was on average 1.0 eV from the measured one and its dE/dP 7 meV per GPa, though a soft crystal's error per GPa can be many times that."}, "notes": ["The slopes leave out spin–orbit coupling, which can change them.", "The remaining notes are on the crystal's structure and ground state.", "The gap in r²SCAN is typically 20 to 30% too narrow, by our tests.", "With spin–orbit coupling a gap in r²SCAN is usually too narrow, so it needn't be nearer the real one than the gap without."], "caution": "Some of these results are doubtful; see the notes after them.", "structure": {"cell": {"a": 7.363, "b": 7.589, "c": 9.414, "alpha": 110.54, "beta": 101.26, "gamma": 95.92}, "sites": [["Cs", "2i", 0.1745, 0.4053, 0.289], ["C", "2i", 0.2413, 0.9198, 0.6582], ["C", "2i", 0.33, 1.0003, 0.8307], ["C", "2i", 0.359, 0.2279, 0.6487], ["C", "2i", 0.3866, 0.2132, 0.9063], ["O", "2i", 0.1521, 0.7568, 0.5882], ["O", "2i", 0.393, 0.3219, 0.5721], ["O", "2i", 0.4291, 0.2981, 0.0491], ["N", "2i", 0.2764, 0.037, 0.5801], ["N", "2i", 0.3973, 0.3097, 0.8097], ["H", "2i", 0.2411, 0.9489, 0.8935], ["H", "2i", 0.233, 0.9807, 0.4596], ["H", "2i", 0.4538, 0.454, 0.8598], ["H", "2i", 0.4603, 0.9427, 0.8461], ["I", "2i", 0.1328, 0.8417, 0.1605]], "relaxed_in": "r²SCAN", "starting_structure": "a measured one from the Crystallography Open Database"}, "values": {"gap_slope_with_pressure_meV_per_GPa": 46.0, "gap_slope_with_log_volume_eV": -0.51, "least_direct_gap_slope_with_log_volume_eV": -0.32, "hydrostatic_bulk_modulus_GPa": 11.0}, "ground_state": {"method": "r²SCAN", "program": "dft", "energy_above_hull_meV_per_atom": 79, "band_gap_eV": 3.06, "band_gap_with_spin_orbit_eV": 2.85, "magnetic_order": "none"}, "notes_on_the_results": {"notes": ["With 2% less and more volume (steps of 0.02 in ln V), and the shape and atoms relaxed, the pressure changes by +0.23 and −0.21 GPa, which is a bulk modulus of 11.0 GPa. Each 1% of volume changes a by 0.56%, b by 0.30% and c by 0.17%, and the angles too.", "The r²SCAN gap changes by +10 meV when squeezed and by −10 meV when stretched, so dE/d ln V is −0.51 eV and dE/dP is 46.0 meV per GPa.", "The least direct gap changes by +5 meV when squeezed and by −7 meV when stretched, so its dE/d ln V is −0.32 eV and its dE/dP is 29.2 meV per GPa.", "A slope of under 1 eV in the volume is within the method's error, so even its sign is unsure."]}, "run_times": {"this_property": ["r²SCAN relaxation in a fixed cell, 11 runs (30 atoms, 100 k-points): from 24 s (2 steps) to 95 s (6 steps) on 16 vCPUs, summing to 9.7 min.", "r²SCAN single point with band energies, 3 runs (30 atoms, bands at 80 k-points): from 15 s (3×3×3 k-mesh) to 17 s (36 k-points) on 16 vCPUs (AMD EPYC), summing to 48 s.", "Together these used 2.8 vCPU-hours."]}}